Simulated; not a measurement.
{"formula": "Y2Ti3O9", "space_group": "Pnma", "property": "Bader charges", "method": {"name": "r²SCAN, with Bader's analysis of the density", "program": "our DFT code", "known_error": "In our tests on over 100 crystals, our DFT code's and VASP's mean charges of an element differed by 0.01 e in the median, and by about 0.3 e at most, in perchlorates, where our DFT code's match a calculation with all the electrons."}, "notes": ["Sites are numbered by element in the order of the structure's list, and are given only where an element's atoms differ by 0.05 e or more.", "A Bader charge is not an oxidation state: in a salt it's usually smaller, and in an alloy it also counts how the atoms share the space.", "Our own script averages the atoms' charges, and gives any maximum of the density on a bond between two like atoms of a non-metal or metalloid to those atoms.", "The remaining notes are on the crystal's structure and ground state.", "The gap in r²SCAN is typically 20 to 30% too narrow, by our tests."], "structure": {"cell": {"a": 16.378, "b": 7.613, "c": 5.265}, "sites": [["Y", "4c", 0.0167, 0.25, 0.4902], ["Y", "4c", 0.1864, 0.25, 0.0166], ["Ti", "4a", 0, 0, 0], ["Ti", "8d", 0.1662, 0.5074, 0.5046], ["O", "4c", 0.1546, 0.25, 0.6036], ["O", "4c", 0.33, 0.25, 0.9377], ["O", "4c", 0.492, 0.25, 0.587], ["O", "8d", 0.062, 0.5307, 0.6861], ["O", "8d", 0.0958, 0.0664, 0.2081], ["O", "8d", 0.242, 0.534, 0.7724]], "relaxed_in": "r²SCAN", "starting_structure": "a calculated one from the Materials Project"}, "values": {"mean_charges_e": {"Y": 2.24, "Ti": 2.35, "O": -1.28}, "charges_of_unlike_sites_e": {"O1": -1.35, "O2": -1.2, "O3": -1.27, "O4": -1.3, "O5": -1.31, "O6": -1.24}, "mean_basin_volumes_Å3": {"Y": 11.9, "Ti": 6.8, "O": 13.2}}, "ground_state": {"method": "r²SCAN", "program": "our DFT code", "energy_above_hull_meV_per_atom": 52, "magnetic_order": "none"}, "run_times": {"this_property": ["Our DFT code, r²SCAN single point with Bader charges (56 atoms, 64 k-points): 43 s on 16 vCPUs (AMD EPYC)."]}}